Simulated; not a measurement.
{"formula": "InAlS3", "space_group": "Cmc2_1", "property": "Pockels effect", "method": {"name": "r²SCAN perturbation theory for χ⁽²⁾, the Raman tensors and the Born charges, and r²SCAN+rVV10 finite displacements for the vibrations at Γ, in a clamped cell at 0 K and at low optical frequency", "program": "The DFT code for χ⁽²⁾, the Raman tensors and the refractive indices for the vibrations, the Born charges and the clamped permittivity for the crystal's structure, with our own scripts for combining those by Veithen, Gonze and Ghosez's formula", "known_error": "In our tests on ten bulk crystals with gaps over 1.5 eV in r²SCAN, a main entry was typically 16% from the measured one and 0.6 to 1.3 times it, but three or four times off against films of AlN and GaN, and other entries were rougher."}, "notes": ["r is in Voigt's notation, with x, y and z along a, b and c. Symmetry gives the entries that aren't listed, and all change sign in the inverted crystal.", "Each largest value is over all polarisations of the light and directions of the field. The field's sense, which isn't given, is the one that makes r positive, and its parts' signs follow that.", "A field E changes the refractive index n by −n³rE/2.", "A direction in square brackets is a lattice vector's.", "The remaining notes are on the crystal's structure and ground state.", "The gap in r²SCAN+rVV10 is typically 20 to 30% too narrow, by our tests."], "structure": {"cell": {"a": 3.763, "b": 19.274, "c": 6.139}, "sites": [["In", "4a", 0, 0.1665, 0], ["Al", "4a", 0, 0.3857, 0.0603], ["S", "4a", 0, 0.065, 0.7016], ["S", "4a", 0, 0.2808, 0.2391], ["S", "4a", 0, 0.3949, 0.6996]], "relaxed_in": "r²SCAN+rVV10", "starting_structure": "a calculated one from the Alexandria database"}, "values": {"largest_r_pm_per_V": 2.85, "largest_n3r_pm_per_V": 29.6, "largest_n3r_over_the_permittivity_along_the_field_pm_per_V": 2.52, "of_the_largest_r": {"light_polarised": "along b", "field": "along c", "electrons_part_pm_per_V": 0.86, "ions_part_pm_per_V": 2.0, "clamped_permittivity_along_the_field": 11.9, "vibrations_that_give_most": [{"frequency_cm-1": 134, "part_pm_per_V": 4.8, "kinetic_energy": "61% on S, 26% on In and 13% on Al"}, {"frequency_cm-1": 108, "part_pm_per_V": -2.27, "kinetic_energy": "50% on In, 36% on S and 14% on Al"}, {"frequency_cm-1": 295, "part_pm_per_V": 1.52, "kinetic_energy": "79% on S and 14% on Al"}]}, "of_the_largest_n3r_over_the_permittivity": {"light_polarised": "along [011]", "field": "at θ = 35° from z and φ = 90° from x", "refractive_index": 2.2, "r_pm_per_V": 2.4, "electrons_part_pm_per_V": 0.89, "ions_part_pm_per_V": 1.51, "clamped_permittivity_along_the_field": 10.1, "vibrations_that_give_most": [{"frequency_cm-1": 134, "part_pm_per_V": 3.62, "kinetic_energy": "61% on S, 26% on In and 13% on Al"}, {"frequency_cm-1": 108, "part_pm_per_V": -1.71, "kinetic_energy": "50% on In, 36% on S and 14% on Al"}]}, "r_pm_per_V": {"r23": -2.85, "r13": -0.92, "r42": -0.69, "r33": -0.59, "r51": 0.32}, "electrons_parts_pm_per_V": {"r23": -0.86, "r13": -0.41, "r42": -0.7, "r33": -0.32, "r51": -0.41}, "ions_parts_pm_per_V": {"r23": -2.0, "r13": -0.51, "r42": 0.01, "r33": -0.27, "r51": 0.73}, "refractive_indices_for_light_polarised": {"along a": 2.407, "along b": 2.181, "along c": 2.416}}, "ground_state": {"method": "r²SCAN+rVV10", "program": "dft", "energy_above_hull_meV_per_atom": 3, "magnetic_order": "none"}, "notes_on_the_results": {"notes": ["The electrons' response keeps r²SCAN's own gap, which is about 2.5 eV on its k-mesh, though a mesh can miss the band edges. The cell is clamped, as above its acoustic resonances, so the part that a piezoelectric strain adds is left out.", "The product n³r is largest for about the same light and field as r.", "The structure was relaxed with older ones. The vibrations and the Born charges have the older ones too."]}, "run_times": {"this_property": ["r²SCAN+rVV10 finite-difference Γ-point phonons with their ground state (10 atoms, 60 k-points): 45 s on 16 vCPUs (AMD EPYC).", "r²SCAN DFPT permittivity and Born charges with their ground state (10 atoms, 60 k-points, further k-points of its own for the field's response): 11 s on 16 vCPUs (AMD EPYC).", "r²SCAN DFPT Raman tensors and χ⁽²⁾ with their ground state (10 atoms, 48 k-points, further k-points of its own for the field's response): 96 s on 16 vCPUs (Intel Xeon).", "Together these used 40 vCPU-minutes."]}}